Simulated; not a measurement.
{"formula": "C34H22N2S6", "space_group": "P-1", "property": "relaxed structure and formation energy", "method": {"name": "r²SCAN+rVV10", "program": "dft", "known_error": "On molecular and organic crystals with hydrogen in our tests, none with a Hubbard U, it put 14 formation energies 0.1 eV per atom below their measured enthalpies, and made volumes 5% too small, on average. Its competing phases and elements may have used any of our builds. Put on one zero, their energies agreed within 0.13 meV per atom in nine of ten, but about one magnetic run in fifty ended in another state."}, "notes": ["The hull is built from a list of measured and predicted phases of these elements, in the same method. Most of those were relaxed by a learned potential and then loosely by DFT, which in a few left the potential's cell as it was.", "The formation energy leaves out zero-point energy, which matters with so much hydrogen.", "The cohesive energy is relative to free atoms, and not to free molecules.", "An organic compound can lie far above the hull and still keep, since its bonds change only over high barriers.", "The groups are judged by their atoms' distances, and leave out bonds to metals.", "A label such as C1 counts that element's sites, in the structure's order.", "The formation energy is relative to graphite, H₂ molecules, N₂ molecules and orthorhombic S₈.", "Our list of phases has no other structure of this formula, so none was compared."], "caution": "Some of these results are doubtful; see the notes after them.", "structure": {"cell": {"a": 7.054, "b": 9.353, "c": 11.448, "alpha": 67.94, "beta": 74.75, "gamma": 77.1}, "sites": [["C", "2i", 0.0393, 0.4874, 0.3314], ["C", "2i", 0.0393, 0.9938, 0.3736], ["C", "2i", 0.0517, 0.0811, 0.7847], ["C", "2i", 0.0635, 0.5178, 0.4412], ["C", "2i", 0.0784, 0.9877, 0.2474], ["C", "2i", 0.1143, 0.6509, 0.011], ["C", "2i", 0.1272, 0.0684, 0.5351], ["C", "2i", 0.167, 0.0614, 0.409], ["C", "2i", 0.2117, 0.1424, 0.6963], ["C", "2i", 0.2101, 0.5095, 0.1063], ["C", "2i", 0.2484, 0.0475, 0.1591], ["C", "2i", 0.2535, 0.1378, 0.5696], ["C", "2i", 0.3309, 0.5986, 0.2478], ["C", "2i", 0.3344, 0.1222, 0.3182], ["C", "2i", 0.3724, 0.1116, 0.1937], ["C", "2i", 0.4189, 0.1988, 0.4766], ["C", "2i", 0.4583, 0.1908, 0.3553], ["H", "2i", 0.0447, 0.3258, 0.9524], ["H", "2i", 0.0212, 0.086, 0.8813], ["H", "2i", 0.1354, 0.6297, 0.9206], ["H", "2i", 0.1411, 0.4066, 0.129], ["H", "2i", 0.1818, 0.754, 0.9912], ["H", "2i", 0.2803, 0.0407, 0.063], ["H", "2i", 0.3092, 0.1952, 0.7226], ["H", "2i", 0.368, 0.4839, 0.0695], ["H", "2i", 0.4121, 0.7645, 0.7143], ["H", "2i", 0.5017, 0.157, 0.1248], ["H", "2i", 0.5166, 0.2501, 0.5039], ["N", "2i", 0.1933, 0.5321, 0.2285], ["S", "2i", 0.1473, 0.5887, 0.6728], ["S", "2i", 0.2762, 0.6033, 0.4046], ["S", "2i", 0.4721, 0.3353, 0.8572]], "relaxed_in": "r²SCAN+rVV10", "before_relaxation": {"source": "a measured one from the Crystallography Open Database", "space_group": "P-1", "cell": {"a": 7.271, "b": 9.426, "c": 11.546, "alpha": 67.88, "beta": 74.83, "gamma": 79.16}, "sites": [["C", "2i", 0.0409, 0.4863, 0.3322], ["C", "2i", 0.0419, 0.9945, 0.3751], ["C", "2i", 0.0458, 0.0794, 0.7831], ["C", "2i", 0.0631, 0.5176, 0.4422], ["C", "2i", 0.0806, 0.988, 0.25], ["C", "2i", 0.1185, 0.6516, 0.0163], ["C", "2i", 0.123, 0.0666, 0.536], ["C", "2i", 0.1655, 0.0608, 0.4118], ["C", "2i", 0.2074, 0.1417, 0.6928], ["C", "2i", 0.2106, 0.513, 0.108], ["C", "2i", 0.2444, 0.0458, 0.1643], ["C", "2i", 0.2491, 0.1365, 0.5722], ["C", "2i", 0.3292, 0.5979, 0.2516], ["C", "2i", 0.3329, 0.122, 0.3216], ["C", "2i", 0.3689, 0.1105, 0.1998], ["C", "2i", 0.412, 0.1958, 0.4788], ["C", "2i", 0.451, 0.1878, 0.3588], ["H", "2i", 0.0131, 0.3288, 0.9449], ["H", "2i", 0.0221, 0.0827, 0.8652], ["H", "2i", 0.125, 0.6321, 0.9394], ["H", "2i", 0.1496, 0.4228, 0.123], ["H", "2i", 0.1849, 0.7396, 0.9961], ["H", "2i", 0.2717, 0.0415, 0.0823], ["H", "2i", 0.288, 0.1877, 0.7158], ["H", "2i", 0.3447, 0.496, 0.0699], ["H", "2i", 0.4399, 0.7723, 0.6993], ["H", "2i", 0.4791, 0.147, 0.141], ["H", "2i", 0.4952, 0.2418, 0.4996], ["N", "2i", 0.1949, 0.5324, 0.2307], ["S", "2i", 0.138, 0.5912, 0.6732], ["S", "2i", 0.2733, 0.6031, 0.4063], ["S", "2i", 0.4753, 0.3368, 0.8508]]}}, "values": {"formation_energy_eV_per_atom": 0.006, "energy_above_hull_meV_per_atom": 147, "cohesive_energy_eV_per_atom": 5.33, "band_gap_eV": 0.54, "gap_is_direct": false, "least_direct_gap_eV": 0.7, "density_g_per_cm3": 1.62, "volume_Å3_per_atom": 10.45, "magnetic_order": "none", "covalent_groups_of_non_metals_per_formula_unit": {"C10H10N2S6": 1, "C24H12": 1}, "dimensions_of_bonding": 0, "is_polar": false, "nearest_neighbours_Å": {"C–H": 1.08, "C–N": 1.36, "C–C": 1.37, "C–S": 1.64}, "neighbours": {"C1": "1 N at 1.38 Å, 1 C at 1.45 Å (N–C–C 111°) and 1 S at 1.65 Å", "C2, C5, C7, C8, C12 and C14": "3 C at 1.42 Å", "C3, C9, C11, C15, C16 and C17": "1 H at 1.08 to 1.09 Å and 2 C at 1.37 to 1.42 Å (C–C–C 121°)", "C4": "2 C at 1.37 and 1.45 Å (125° apart) and 1 S at 1.74 Å", "C6": "3 H at 1.09 Å and 1 C at 1.52 Å", "C10": "2 H at 1.09 Å (108° apart), 1 N at 1.46 Å and 1 C at 1.52 Å (N–C–C 112°)", "C13": "1 N at 1.36 Å and 2 S at 1.64 and 1.75 Å", "H1, H2, H3, H4, H5, H6, H7, H8, H9, H10 and H11": "1 C at 1.08 to 1.09 Å", "N": "3 C (1 at 1.36, 1 at 1.38 and 1 at 1.46 Å)", "S1 and S3": "1 C at 1.64 to 1.65 Å", "S2": "2 C at 1.74 and 1.75 Å (91° apart)"}, "lowest_mixture_of_other_formulas": [{"formula": "C", "share_of_atoms": 0.477}, {"formula": "CH4", "space_group": "I-43m", "share_of_atoms": 0.273, "formation_energy_eV_per_atom": -0.258, "structure_is_from": "the Materials Project"}, {"formula": "(NH4)2S5", "space_group": "P2_1/c", "share_of_atoms": 0.234, "formation_energy_eV_per_atom": -0.3, "structure_is_from": "the Materials Project"}, {"formula": "S", "share_of_atoms": 0.016}], "energy_above_that_mixture_meV_per_atom": 147}, "measured": ["Measured at 298 K: a = 7.271 Å, b = 9.426 Å, c = 11.546 Å, α = 67.88°, β = 74.83° and γ = 79.16° (Fan et al., CrystEngComm, 2019; COD 7233022). The relaxed volume is 5.0% smaller. In the measured cell, the relaxed fractional coordinates put every atom but H within 0.08 Å of its measured place, and every H within 0.26 Å. A measured place of H is often rough, above all where it was found with X-rays, which hardly see H and put it too near the atom that it is bonded to."], "notes_on_the_results": {"notes": ["DFT reaches this structure both by itself and after a learned potential has taken the relaxation's first steps. No distortion of lower symmetry was looked for, except any that an order of spins or orbitals brings, so the crystal may be unstable against one.", "With a gap as narrow as this crystal's, r²SCAN+rVV10 can put the wrong valley lowest, as it does in Ge.", "Its volume ends 5% smaller than in the measured structure from which it began. The calculation leaves out thermal and zero-point expansion.", "The strongest bonds, judged by their lengths, form separate C₂₄H₁₂ and C₁₀H₁₀N₂S₆ groups, and the shortest contact between those is H–H at 2.10 Å. That joins two of one kind of part, and not parts of different kinds. Between atoms other than H it is C–C at 3.23 Å.", "No moments survive from a start with parallel spins.", "The band gap is indirect, from the zone-boundary point k = (0.5, 0, 0.5) to the zone-boundary point k = (0, 0.5, 0). The least direct gap lies at Γ. Here k is in the reciprocal axes of the conventional cell.", "In our tests on crystals of molecules, so narrow a gap in r²SCAN+rVV10 was typically 25 to 40% narrower than HSE06's, which may itself be too narrow."]}, "run_times": {"relaxation_and_ground_state": ["The learned potential PET-MAD, first guess at the structure, which DFT may not use (64 atoms): 45 s on 4 vCPUs (Intel Xeon).", "r²SCAN+rVV10 single point, 2 runs (64 atoms, 18 k-points, spin-polarised): 17 to 23 s each on 16 vCPUs.", "r²SCAN+rVV10 relaxation, 4 runs (64 atoms): from 10 s (30 k-points, 2 steps) to 43 s (36 k-points, 13 steps) on 16 vCPUs (AMD EPYC), summing to 1.9 min.", "r²SCAN+rVV10 single point with band energies, 2 runs (64 atoms, 45 k-points): 29 s (bands at 101 k-points) and 61 s (bands at 30 k-points) on 16 vCPUs.", "Together these used 68 vCPU-minutes."]}}